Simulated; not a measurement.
{"formula": "Mg6ZnVO8", "space_group": "P4/mmm", "property": "altermagnetism and spin splitting", "method": {"name": "r²SCAN+U (U = 1 eV on V)", "program": "dft", "known_error": "Its classing of a given order agreed with a second analysis for all 137 antiferromagnets in our tests, so it is as sure as the calculated order and structure."}, "notes": ["In the calculated order, spins are opposed in all of the V–V pairs at 4.24 Å and in none at 5.99 Å. The real crystal's pattern can be another.", "The remaining notes are on the crystal's structure and ground state.", "In our tests on oxides, the gap in r²SCAN with a U missed measured ones by 0.5 eV on average, and was about as often too wide as too narrow.", "r²SCAN+U can choose the wrong magnetic order, or give one to a crystal that really has none."], "values": {"is_altermagnet": false, "largest_spin_moment_within_a_sphere_μB": 2.21}, "structure": {"cell": {"a": 4.236, "c": 8.457}, "sites": [["Mg", "1a", 0, 0, 0], ["Mg", "1c", 0.5, 0.5, 0], ["Mg", "4i", 0, 0.5, 0.2493], ["Zn", "1b", 0, 0, 0.5], ["V", "1d", 0.5, 0.5, 0.5], ["O", "2e", 0, 0.5, 0.5], ["O", "2f", 0, 0.5, 0], ["O", "2g", 0, 0, 0.2476], ["O", "2h", 0.5, 0.5, 0.2452]], "relaxed_in": "r²SCAN+U (U = 1 eV on V)", "starting_structure": "a calculated one from the Materials Project"}, "ground_state": {"method": "r²SCAN+U", "program": "dft", "energy_above_hull_meV_per_atom": 54, "magnetic_order": "antiferromagnetic"}, "notes_on_the_results": {"notes": ["It isn't an altermagnet, since a translation takes one spin's atoms to the other's, which makes the two spins' bands the same at every k-point. None of the orders that were searched is one."]}}